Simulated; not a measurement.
{"formula": "Nb12RuIn3", "space_group": "Pmmm", "property": "optical response and colour of a metal", "method": {"name": "r²SCAN", "program": "dft", "known_error": "In our tests on 21 metals, its reflectance near 633 nm missed the measured one by 4 percentage points in the median, but by 19 to 28 in copper, TiN and AuAl₂, and in an earlier test by 38 in VN."}, "notes": ["The spectrum is that of independent particles, without local fields or spin–orbit coupling. The free electrons' damping isn't calculated, but taken as 0.1 eV. The transitions between bands are smeared by 0.1 eV, and their lifetimes, which would smooth peaks and dips, are left out.", "A reflectance is a flat surface's at normal incidence, and the colour is that of its mirror reflection in daylight. They and ε are means over polarisations. The film is free-standing and has that mean ε, and the sunlight is AM1.5G. The sphere is far smaller than the wavelength, and a value for a range is a mean over photon energy.", "The lowest plasmon is taken as the first energy at which ε₁ rises through zero with an ε₂ under 2, or under 5 if that zero is sharp. The strongest peak of energy loss can lie far higher. Over 8 eV ε₁ often grazes zero, so the plasmon can be many eV wide, and another zero could have counted. Its energy hasn't been tested against measurement."], "structure": {"cell": {"a": 5.248, "b": 5.261, "c": 10.569}, "sites": [["Nb", "2i", 0.2582, 0, 0], ["Nb", "2j", 0.2449, 0, 0.5], ["Nb", "2r", 0, 0.5, 0.1158], ["Nb", "2r", 0, 0.5, 0.3694], ["Nb", "4v", 0.5, 0.2576, 0.2408], ["Ru", "1f", 0.5, 0.5, 0], ["In", "1h", 0.5, 0.5, 0.5], ["In", "2q", 0, 0, 0.2499]], "relaxed_in": "r²SCAN", "starting_structure": "a calculated one from the Alexandria database"}, "values": {"unscreened_plasma_energy_of_free_electrons_eV": 2.73, "least_unscreened_plasma_energy_over_polarisations_eV": 2.47, "polarisation_of_plasmon_and_onset": "along a", "lowest_plasmon_eV": 19.6, "interband_onset_eV": null, "reflectance_percent": {"450 nm": 59, "550 nm": 62, "633 nm": 65, "650 nm": 65}, "permittivity_at_633_nm": {"ε1": -7.5, "ε2": 31}, "interband_ε2": {"0.5 eV": 152, "0.75 eV": 73, "1 eV": 54, "1.25 eV": 46, "1.5 eV": 40, "2 eV": 30, "3 eV": 17, "5 eV": 10}, "plasmonic_quality_−ε1/ε2_at_633_nm": 0.24, "colour_CIELAB": {"L*": 83, "a*": 1, "b*": 3, "C*": 4}, "sunlight_absorbed_by_an_opaque_piece_percent": 34, "daylight_through_a_10_nm_film_percent": 17, "width_of_hyperbolic_range_eV": 0.0, "absorption_of_a_small_sphere_in_water_um2_per_um3": {"400 to 700 nm": 12, "700 to 1350 nm": 3.4}, "mean_interband_ε2_from_800_to_2500_nm": 64}, "ground_state": {"method": "r²SCAN", "program": "dft", "energy_above_hull_meV_per_atom": 13, "magnetic_order": "none"}, "notes_on_the_results": {"notes": ["The free electrons' plasma energy is 2.73 eV (3.1 along a, 2.6 along b and 2.5 along c). The plasmon is given for light polarised along a, where the crystal conducts best. With the transitions between bands, the lowest plasmon lies at 19.60 eV, where that polarisation's ε₁ rises through zero and ε₂, with the free electrons' part, is 0.56.", "For light polarised along a, the ε₂ of the transitions between bands is already over 1 at 0.3 eV, the lowest energy that is looked at, so no onset is given. A clear window, in which it stays under 1 just above the plasmon, is looked for only where the plasmon lies under 5 eV.", "The absorption of a small sphere of it in water has no strong, clear peak between 0.5 and 5 eV, but rises to 51 μm² per μm³ by 5 eV. The sphere's plasmon needs ε₁ near −3.5 and a small ε₂.", "From 0.3 eV, the lowest energy that is looked at, to 0.41 eV, ε₁ is negative for one polarisation and positive for another. But to count as hyperbolic it has to be larger in size than ε₂ in both, and no such range is 0.05 eV wide. Within that stretch it comes nearest at 0.30 eV, where ε is −26 + 285i along a, 20 + 237i along b and −6.0 + 245i along c."]}, "run_times": {"this_property": ["r²SCAN single point with independent-particle optics (16 atoms, 196 k-points, 98-point k-mesh for the optics, 258 bands, k·p interpolation between the k-points): 5.6 min on 4 vCPUs (Intel Xeon)."]}}